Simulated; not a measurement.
{"case": "H as an interstitial at the interface of Si₀.₅Ge₀.₅ on Ge(001)", "method": "The results below are calculated by density functional theory, and not measured. Each follows the name of its functional. The learned potential PET-MAD relaxed 207 starting structures. From its lowest, the roomiest holes and displacements of the best, r²SCAN in our DFT code (PAW, 500 eV, Gaussian smearing of 0.1 eV) relaxed 31 to 0.02 eV/Å on a shifted 3×3 k-mesh, and gave the listed sites' values on 7×7. The cell keeps the clean superlattice's size. HSE06, also in our DFT code, ran on the whole cell at r²SCAN's structures. Its value is its difference from r²SCAN on 3×3, added to r²SCAN's. Taking that on 2×2 instead moves the energies and shifts that are given by up to 0.01 eV. Band edges are the bulk crystal's in the same functional, placed in the cell by the potential at its atoms. For the lower density, only each region's lowest site, and any undistorted rival of a distorted one, were relaxed again by r²SCAN in a wider cell, with spin where they had it and values on 4×4. The meshes leave a change of under about 0.03 eV between the densities unresolved. A site has spin only where a moment is given. Nothing has spin–orbit coupling.", "check_against_measurements": "Eight partition energies, of B, P and As between Si or Ge and SiGe and of Be and Zn at junctions on GaAs and InP, were compared with values worked out from measured concentrations, after scaling to the measured alloy where that differed. r²SCAN had the preferred side right in all eight and missed them by 0.05 eV (root mean square), and HSE06 by 0.07 eV, against 0.12 eV for guessing no preference. Arsenic was tested only against Ge, and the values on Si are means over two ordered alloys, of which that with 25% Ge gave P no preference. No measurement tested the segregation energies to the interface itself, the shifts, the offsets, any interstitial, any other dopant or host, or any other sort of junction.", "numerical_checks": "In 13 cases at such junctions, r²SCAN single points in VASP came within 0.02 eV of our DFT code's for one segregation energy each and any shift, and a finer k-mesh moved those by up to 0.02 eV. A longer search found no lower site for that energy. In eight more, with Li, Na, Cu, Br, Tl, Pb, Sc and Cd, r²SCAN in VASP came within 0.03 eV.", "limits": "This is one ordered interface at 0 K, with one dopant atom in each cell. It has no steps, dislocations, vacancies, clusters or second phases, which can dominate a real sample, and nothing tests whether so much of the dopant would dissolve.", "interface": "Calculated figures here are r²SCAN's, unless another method is named. The cell is a coherent (001) superlattice of 28 Å of Ge and 27 Å of Si₀.₅Ge₀.₅, in the diamond structure, at r²SCAN's lattice constant of Ge (a = 5.676 Å). The Si₀.₅Ge₀.₅ is stretched by 2.3% in the plane. The Si₀.₅Ge₀.₅ is an ordered stand-in for the random alloy, in which every atom has two Ge and two Si neighbours. In r²SCAN the clean cell has a gap of only 0.28 eV on a k-mesh through Γ, so a small shift of the bands can move charge between the layers. The atoms and the period were relaxed in r²SCAN from the ideal lattice's sites. No intermixed or stepped interface was tried, and there are no dislocations.", "definitions": "The segregation energy is that of the cell with H on the lowest site found at the interface, less that with it on the lowest found in one side's interior, both as an interstitial. It is negative where the dopant prefers the interface, which reaches from about 2.8 Å under the boundary to 2.7 Å over it. The boundary is the height at which Ge, below, meets Si₀.₅Ge₀.₅. The energies in sites count from that lowest site at the interface. Every cell is neutral and has one dopant, so in an interior too the dopants form a sheet. Its carriers can pass to the other side, 1 to 2 nm away, so that reference isn't a bulk crystal's at a set Fermi level. The shift is the rise that the dopant gives to the bands of Si₀.₅Ge₀.₅ against those of Ge, from the electrostatic potential at each side's deep atoms, followed along its slope to the boundary. Only one of the cell's two interfaces is doped. An offset is the edge of Si₀.₅Ge₀.₅ less that of Ge. H was also tried in place of Ge or Si, with DFT only where the potential put that near the lowest. Sites that replace different atoms are compared at the chemical potentials that the crystals Ge and SiGe set.", "warnings": ["The alloy is one ordered arrangement. In r²SCAN two such alloys on Si departed from a steady trend with Ge by about 0.1 eV in the conduction offset and 0.06 eV in donors' energies, so smaller values needn't have a random alloy's sign."], "dopant_density_in_1e14_per_cm2": 1.55, "segregation_energy_eV": {"from the interior of Ge": {"r2SCAN": -0.14, "HSE06": -0.14}, "from the interior of Si₀.₅Ge₀.₅": {"r2SCAN": 0.04, "HSE06": 0.03}}, "band_offset_shift_eV": {"r2SCAN": null, "HSE06": null}, "lowest_site_at_the_interface": {"relaxed_in": "r2SCAN", "place": "the interface", "sort": "as an interstitial", "height_over_the_boundary_A": 2.8, "neighbours": "1 Si at 1.61 Å and 1 Ge at 1.69 Å"}, "partition_energy_eV": {"inside Si₀.₅Ge₀.₅ less inside Ge": {"r2SCAN": -0.18, "HSE06": -0.18}}, "band_offsets_eV": {"r2SCAN": {"clean": {"valence": -0.09, "conduction": -0.13}}, "HSE06": {"clean": {"valence": -0.11, "conduction": -0.23}}}, "at_a_lower_density_in_r2SCAN": {"dopant_density_in_1e14_per_cm2": 0.78, "segregation_energy_eV": {"from the interior of Ge": -0.15, "from the interior of Si₀.₅Ge₀.₅": 0.04}, "band_offset_shift_eV": null, "neighbours_at_the_interface": "1 Si at 1.61 Å and 1 Ge at 1.70 Å"}, "sites": [{"relaxed_in": "r2SCAN", "place": "the interior of Ge", "sort": "as an interstitial", "height_over_the_boundary_A": -14.2, "neighbours": "2 Ge at 1.67 Å", "counts_as_the_interface": false, "energy_eV": {"r2SCAN": 0.14, "HSE06": 0.14}}, {"relaxed_in": "r2SCAN", "place": "the interior of Ge", "sort": "as an interstitial", "height_over_the_boundary_A": -13.7, "neighbours": "1 Ge at 1.64 Å", "moment_muB": {"r2SCAN": 0.8}, "counts_as_the_interface": false, "energy_eV": {"r2SCAN": 0.31}}, {"relaxed_in": "r2SCAN", "place": "the interface", "sort": "as an interstitial", "height_over_the_boundary_A": 1.3, "neighbours": "1 Si at 1.61 Å and 1 Ge at 1.70 Å", "counts_as_the_interface": true, "energy_eV": {"r2SCAN": 0.01, "HSE06": 0.01}, "band_offset_shift_eV": {"r2SCAN": null, "HSE06": null}}, {"relaxed_in": "r2SCAN", "place": "the interface", "sort": "as an interstitial", "height_over_the_boundary_A": 1.4, "neighbours": "1 Si at 1.62 Å and 1 Ge at 1.69 Å", "counts_as_the_interface": true, "energy_eV": {"r2SCAN": 0.01}, "band_offset_shift_eV": {"r2SCAN": null}}, {"relaxed_in": "r2SCAN", "place": "the interface", "sort": "as an interstitial", "height_over_the_boundary_A": 2.8, "neighbours": "2 Si at 1.64 Å", "counts_as_the_interface": true, "energy_eV": {"r2SCAN": 0.03}, "band_offset_shift_eV": {"r2SCAN": null}}, {"relaxed_in": "r2SCAN", "place": "the interface", "sort": "as an interstitial", "height_over_the_boundary_A": 2.8, "neighbours": "1 Si at 1.61 Å and 1 Ge at 1.69 Å", "counts_as_the_interface": true, "energy_eV": {"r2SCAN": 0.0, "HSE06": 0.0}, "band_offset_shift_eV": {"r2SCAN": null, "HSE06": null}}, {"relaxed_in": "r2SCAN", "place": "the interior of Si₀.₅Ge₀.₅", "sort": "as an interstitial", "height_over_the_boundary_A": 12.3, "neighbours": "1 Si at 1.61 Å and 1 Ge at 1.69 Å", "counts_as_the_interface": false, "energy_eV": {"r2SCAN": -0.04, "HSE06": -0.03}}, {"relaxed_in": "r2SCAN", "place": "the interior of Si₀.₅Ge₀.₅", "sort": "as an interstitial", "height_over_the_boundary_A": 13.7, "neighbours": "2 Si at 1.64 Å", "counts_as_the_interface": false, "energy_eV": {"r2SCAN": -0.01}}], "change_in_an_electrons_potential_energy": {"about": "In r²SCAN, with the dopant on that lowest site: the median over the other atoms in slices of 4 Å, against the deep atoms of Ge.", "height_over_the_boundary_A": [-26, -22, -18, -13, -10, -6, -2, 2, 6, 10, 14, 18, 23, 26], "eV": [0.08, 0.05, 0.02, 0.0, -0.03, -0.06, -0.11, -0.12, -0.01, 0.1, 0.14, 0.14, 0.13, 0.11]}, "why_null": ["For r²SCAN's shift, HSE06's shift, the lower density's shift and a shift in sites: the doped cell has a partly filled band or bent bands, so that the shift depends on where it's read."], "structures": {"about": "Cartesian positions in Å, both relaxed in r²SCAN. The doped one has the lowest site at the interface, and began from PET-MAD's relaxed structure. Atoms count from 1.", "cell": [[8.0271, 0.0, 0.0], [0.0, 8.0271, 0.0], [0.0, 0.0, 55.6562]], "boundary_z": 28.35, "clean": ["Ge 0.008 -0.032 0.708", "Ge 4.022 3.981 0.708", "Ge 4.005 0.029 0.694", "Ge -0.008 4.042 0.694", "Ge 2.010 0.008 2.128", "Ge 6.024 4.022 2.128", "Ge 6.017 -0.009 2.113", "Ge 2.004 4.005 2.113", "Ge 1.998 2.010 3.546", "Ge 6.011 6.024 3.546", "Ge 2.015 6.017 3.530", "Ge 6.029 2.003 3.531", "Ge 4.017 2.008 4.949", "Ge 0.003 6.022 4.949", "Ge 4.010 6.019 4.964", "Ge -0.004 2.006 4.964", "Ge 0.001 -0.003 6.376", "Ge 4.015 4.010 6.376", "Ge 4.012 0.004 6.374", "Ge -0.001 4.017 6.374", "Ge 2.007 0.002 7.794", "Ge 6.021 4.015 7.794", "Ge 6.020 -0.001 7.792", "Ge 2.006 4.013 7.792", "Ge 2.006 2.008 9.213", "Ge 6.019 6.021 9.213", "Ge 2.008 6.020 9.210", "Ge 6.022 2.007 9.210", "Ge 4.015 2.008 10.629", "Ge 0.001 6.021 10.629", "Ge 4.013 6.021 10.631", "Ge 0.000 2.008 10.631", "Ge 0.000 0.001 12.048", "Ge 4.014 4.014 12.048", "Ge 4.014 0.002 12.049", "Ge 0.001 4.015 12.049", "Ge 2.007 0.002 13.467", "Ge 6.021 4.015 13.467", "Ge 6.021 0.001 13.467", "Ge 2.008 4.015 13.467", "Ge 2.007 2.008 14.886", "Ge 6.021 6.022 14.885", "Ge 2.008 6.022 14.885", "Ge 6.021 2.008 14.885", "Ge 4.014 2.008 16.304", "Ge 0.001 6.021 16.304", "Ge 4.014 6.022 16.304", "Ge 0.001 2.009 16.304", "Ge 0.000 0.002 17.721", "Ge 4.014 4.016 17.721", "Ge 4.015 0.002 17.723", "Ge 0.001 4.015 17.724", "Ge 2.006 0.002 19.140", "Ge 6.019 4.015 19.140", "Ge 6.023 0.002 19.142", "Ge 2.009 4.016 19.142", "Ge 2.008 2.008 20.558", "Ge 6.022 6.021 20.558", "Ge 2.007 6.023 20.560", "Ge 6.021 2.010 20.560", "Ge 4.013 2.005 21.979", "Ge 0.000 6.018 21.978", "Ge 4.016 6.025 21.976", "Ge 0.002 2.012 21.976", "Ge -0.003 0.003 23.388", "Ge 4.011 4.016 23.388", "Ge 4.018 0.000 23.404", "Ge 0.004 4.013 23.403", "Ge 1.999 -0.002 24.807", "Ge 6.013 4.011 24.807", "Ge 6.030 0.005 24.822", "Ge 2.016 4.018 24.821", "Ge 2.011 2.000 26.224", "Ge 6.025 6.013 26.224", "Ge 2.005 6.030 26.239", "Ge 6.018 2.016 26.239", "Ge 4.007 1.978 27.658", "Ge -0.007 5.991 27.659", "Ge 4.023 6.053 27.644", "Ge 0.010 2.039 27.644", "Ge -0.031 0.010 29.034", "Ge 3.982 4.023 29.034", "Si 4.040 -0.006 29.048", "Si 0.026 4.007 29.048", "Ge 2.024 -0.031 30.397", "Ge 6.037 3.982 30.397", "Si 6.000 0.026 30.411", "Si 1.986 4.040 30.411", "Ge 2.036 2.024 31.762", "Ge 6.049 6.037 31.763", "Si 1.978 6.001 31.776", "Si 5.992 1.987 31.776", "Si 4.031 1.984 33.140", "Si 0.017 5.998 33.140", "Ge 3.994 6.042 33.127", "Ge -0.020 2.029 33.127", "Ge -0.025 -0.020 34.498", "Ge 3.989 3.993 34.498", "Si 4.034 0.017 34.499", "Si 0.020 4.031 34.499", "Ge 2.027 -0.025 35.862", "Ge 6.040 3.989 35.862", "Si 5.998 0.020 35.864", "Si 1.985 4.033 35.864", "Ge 2.028 2.027 37.227", "Ge 6.042 6.040 37.227", "Si 1.984 5.998 37.229", "Si 5.997 1.986 37.229", "Si 4.032 1.985 38.594", "Si 0.019 5.999 38.593", "Ge 3.991 6.041 38.592", "Ge -0.023 2.028 38.591", "Ge -0.024 -0.022 39.957", "Ge 3.990 3.991 39.958", "Si 4.032 0.019 39.957", "Si 0.019 4.033 39.957", "Ge 2.026 -0.023 41.322", "Ge 6.041 3.991 41.322", "Si 5.998 0.020 41.322", "Si 1.984 4.034 41.322", "Ge 2.027 2.028 42.687", "Ge 6.040 6.042 42.687", "Si 1.984 5.999 42.687", "Si 5.998 1.985 42.686", "Si 4.032 1.986 44.051", "Si 0.019 5.999 44.052", "Ge 3.990 6.041 44.051", "Ge -0.024 2.028 44.051", "Ge -0.023 -0.023 45.417", "Ge 3.990 3.991 45.417", "Si 4.032 0.020 45.415", "Si 0.018 4.034 45.415", "Ge 2.028 -0.022 46.781", "Ge 6.041 3.992 46.782", "Si 5.997 0.020 46.780", "Si 1.983 4.034 46.780", "Ge 2.026 2.029 48.146", "Ge 6.039 6.043 48.146", "Si 1.984 5.998 48.144", "Si 5.998 1.985 48.144", "Si 4.033 1.988 49.509", "Si 0.019 6.002 49.509", "Ge 3.988 6.038 49.511", "Ge -0.025 2.025 49.510", "Ge -0.021 -0.023 50.881", "Ge 3.993 3.990 50.882", "Si 4.030 0.021 50.868", "Si 0.016 4.034 50.868", "Ge 2.034 -0.018 52.246", "Ge 6.048 3.996 52.246", "Si 5.991 0.019 52.233", "Si 1.977 4.032 52.233", "Ge 2.022 2.038 53.612", "Ge 6.037 6.051 53.611", "Si 1.986 5.993 53.598", "Si 5.999 1.980 53.598", "Si 4.039 2.013 54.960", "Si 0.026 6.026 54.961", "Ge 3.981 6.011 54.974", "Ge -0.033 1.997 54.974"], "doped": ["Ge 0.012 -0.079 0.725", "Ge 4.025 3.935 0.725", "Ge 4.009 -0.018 0.710", "Ge -0.005 3.996 0.710", "Ge 2.014 -0.033 2.143", "Ge 6.027 3.980 2.143", "Ge 6.021 -0.050 2.128", "Ge 2.007 3.963 2.128", "Ge 2.002 1.970 3.558", "Ge 6.016 5.984 3.558", "Ge 2.020 5.977 3.543", "Ge 6.033 1.963 3.543", "Ge 4.021 1.974 4.958", "Ge 0.008 5.987 4.959", "Ge 4.014 5.985 4.975", "Ge 0.001 1.971 4.975", "Ge 0.006 -0.036 6.384", "Ge 4.020 3.977 6.384", "Ge 4.017 -0.029 6.382", "Ge 0.004 3.985 6.382", "Ge 2.013 -0.025 7.800", "Ge 6.026 3.988 7.801", "Ge 6.025 -0.028 7.798", "Ge 2.012 3.985 7.798", "Ge 2.012 1.982 9.217", "Ge 6.025 5.996 9.217", "Ge 2.015 5.995 9.214", "Ge 6.028 1.981 9.215", "Ge 4.021 1.987 10.632", "Ge 0.008 6.001 10.631", "Ge 4.019 6.001 10.633", "Ge 0.006 1.987 10.634", "Ge 0.008 -0.019 12.049", "Ge 4.021 3.996 12.049", "Ge 4.021 -0.017 12.050", "Ge 0.008 3.997 12.049", "Ge 2.014 -0.012 13.467", "Ge 6.028 4.003 13.464", "Ge 6.028 -0.013 13.466", "Ge 2.015 4.001 13.466", "Ge 2.015 1.997 14.883", "Ge 6.029 6.010 14.883", "Ge 2.016 6.010 14.884", "Ge 6.029 1.998 14.880", "Ge 4.024 2.003 16.297", "Ge 0.008 6.015 16.300", "Ge 4.023 6.016 16.300", "Ge 0.008 2.004 16.297", "Ge 0.008 -0.001 17.713", "Ge 4.024 4.010 17.716", "Ge 4.026 -0.001 17.715", "Ge 0.010 4.009 17.719", "Ge 2.016 0.007 19.124", "Ge 6.029 4.014 19.135", "Ge 6.032 0.003 19.134", "Ge 2.018 4.016 19.134", "Ge 2.019 2.008 20.550", "Ge 6.032 6.024 20.549", "Ge 2.018 6.033 20.539", "Ge 6.031 2.010 20.555", "Ge 4.022 2.009 21.972", "Ge 0.016 6.031 21.960", "Ge 4.020 6.038 21.959", "Ge 0.014 2.017 21.970", "Ge 0.009 0.008 23.382", "Ge 4.015 4.032 23.366", "Ge 4.028 0.005 23.398", "Ge 0.024 4.031 23.380", "Ge 2.009 0.002 24.802", "Ge 6.026 4.049 24.761", "Ge 6.041 0.016 24.814", "Ge 2.028 4.026 24.811", "Ge 2.021 2.008 26.216", "Ge 6.038 6.020 26.219", "Ge 2.017 6.033 26.236", "Ge 6.029 2.063 26.182", "Ge 4.040 2.014 27.622", "Ge 0.007 5.983 27.660", "Ge 4.035 6.048 27.644", "Ge -0.002 2.072 27.607", "Ge -0.077 0.038 28.974", "Ge 3.993 4.024 29.052", "Si 4.119 0.027 28.984", "Si 0.025 4.003 29.064", "Ge 2.048 0.288 30.157", "Ge 6.042 3.952 30.421", "Si 6.015 0.006 30.437", "Si 1.989 3.971 30.425", "Ge 2.042 2.039 31.820", "Ge 6.049 6.000 31.788", "Si 1.964 5.621 32.065", "Si 5.994 1.950 31.807", "Si 4.044 1.919 33.179", "Si -0.041 5.890 33.251", "Ge 4.035 5.945 33.224", "Ge -0.028 1.957 33.168", "Ge -0.031 -0.092 34.547", "Ge 4.004 3.897 34.578", "Si 4.031 -0.048 34.545", "Si -0.002 3.930 34.582", "Ge 2.023 -0.099 35.909", "Ge 6.038 3.869 35.956", "Si 5.992 -0.063 35.918", "Si 1.981 3.955 35.913", "Ge 2.024 1.949 37.280", "Ge 6.038 5.952 37.277", "Si 1.980 5.920 37.274", "Si 5.990 1.876 37.313", "Si 4.022 1.894 38.655", "Si 0.017 5.918 38.639", "Ge 3.986 5.961 38.638", "Ge -0.022 1.938 38.651", "Ge -0.021 -0.110 40.012", "Ge 3.985 3.910 40.004", "Si 4.025 -0.068 40.012", "Si 0.017 3.953 40.002", "Ge 2.025 -0.108 41.378", "Ge 6.038 3.914 41.365", "Si 5.995 -0.060 41.368", "Si 1.981 3.955 41.368", "Ge 2.025 1.950 42.730", "Ge 6.039 5.964 42.731", "Si 1.982 5.917 42.736", "Si 5.996 1.909 42.727", "Si 4.032 1.913 44.091", "Si 0.016 5.924 44.095", "Ge 3.989 5.966 44.094", "Ge -0.026 1.955 44.091", "Ge -0.025 -0.094 45.455", "Ge 3.990 3.918 45.457", "Si 4.031 -0.051 45.452", "Si 0.017 3.961 45.455", "Ge 2.027 -0.089 46.816", "Ge 6.041 3.923 46.819", "Si 5.996 -0.047 46.815", "Si 1.983 3.966 46.816", "Ge 2.026 1.963 48.179", "Ge 6.040 5.977 48.179", "Si 1.985 5.933 48.176", "Si 5.998 1.919 48.178", "Si 4.033 1.927 49.539", "Si 0.020 5.941 49.539", "Ge 3.989 5.978 49.540", "Ge -0.024 1.964 49.541", "Ge -0.019 -0.083 50.908", "Ge 3.994 3.931 50.908", "Si 4.031 -0.038 50.896", "Si 0.018 3.975 50.895", "Ge 2.036 -0.073 52.271", "Ge 6.050 3.941 52.270", "Si 5.992 -0.036 52.257", "Si 1.979 3.977 52.257", "Ge 2.025 1.984 53.633", "Ge 6.039 5.998 53.633", "Si 1.988 5.940 53.620", "Si 6.002 1.927 53.619", "Si 4.042 1.965 54.979", "Si 0.028 5.978 54.979", "Ge 3.984 5.962 54.993", "Ge -0.030 1.949 54.993", "H 1.956 -1.079 31.146"]}, "run_times": ["r²SCAN relaxation in our DFT code, 26 runs (160 to 161 atoms): 175 to 760 s each on 16 vCPUs (AMD EPYC).", "search of the dopant's sites with the learned potential PET-MAD (160 atoms): 541 s on 16 vCPUs (AMD EPYC).", "r²SCAN single point in our DFT code, 11 runs (2 to 161 atoms): 6 to 174 s each on 16 vCPUs (AMD EPYC).", "r²SCAN relaxation in our DFT code, 10 runs (161 to 321 atoms): 155 to 952 s each on 32 vCPUs (AMD EPYC).", "r²SCAN single point in our DFT code, 15 runs (160 to 161 atoms): 209 to 437 s each on 32 vCPUs (AMD EPYC).", "r²SCAN single point in our DFT code, 5 runs (161 to 321 atoms): 262 to 579 s each on 60 vCPUs (Intel Xeon).", "HSE06 single point in our DFT code, 5 runs (160 to 161 atoms): 267 to 342 s each on 60 vCPUs (Intel Xeon).", "HSE06 single point in our DFT code, 5 runs (160 to 161 atoms): 137 to 165 s each on 32 vCPUs (AMD EPYC).", "r²SCAN band edges of a bulk crystal in our DFT code, 4 runs (2 to 8 atoms): 4 to 16 s each on 16 vCPUs (AMD EPYC).", "HSE06 band edges of a bulk crystal in our DFT code, 2 runs (2 to 8 atoms): 6 to 23 s each on 16 vCPUs (AMD EPYC)."]}